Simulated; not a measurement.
{"formula": "CaGe2", "space_group": "R-3m", "property": "orbital make-up of the electronic states", "method": {"name": "r²SCAN, with Löwdin's projections of the states", "program": "our DFT code", "known_error": "In our tests on 61 crystals, our DFT code and VASP agreed within 0.05 eV on a centre and 1 point on a share nine times in ten, but another choice of orbitals often changes a share by 10 to 60% of itself, and typically moves a centre by 0.1 eV, or by 0.3 for an early metal's d and 0.7 for a metal's p."}, "notes": ["Our DFT code projects the states on free atoms' orbitals, made orthogonal by Löwdin's method, and our own script averages over energy, so counts and shares are approximate.", "A shell's centre is the mean energy of the middle 80% of its filled states, over all its element's atoms, and its marks are the means around their 10% and 90% points. Its count includes its share of the bonds, so a formally empty shell has one too.", "Energies are from the Fermi level, and states are counted down to −17 eV. A shell may have gaps between its marks, so its centre is a mean and needn't be a level. Weight in a distant band can pull a mark far out, and the centre too.", "Densities of states are of both spins, and are converged to about 5%, except beside narrow peaks and in dips. Those at the Fermi level are averaged over about 0.1 eV, so beside a steep edge they take in its tail.", "The rest of the states lies in shells that aren't named, such as most elements' outer s, or in no orbital, as between the atoms. Most metals' empty p shells aren't projected on, so their neighbours' counts and shares take in part of that weight.", "The empty d shell of Ca is projected on for the shares, and not for the counts.", "The d shell of Ca is wide enough to take in part of the neighbours' states, so its weight at the Fermi level can be too high."], "structure": {"cell": {"a": 3.999, "c": 30.387}, "sites": [["Ca", "6c", 0, 0, 0.0808], ["Ge", "6c", 0, 0, 0.1847], ["Ge", "6c", 0, 0, 0.3502]], "relaxed_in": "r²SCAN", "starting_structure": "a calculated one from the Materials Project"}, "values": {"filled_shells": {"Ge 4s": {"electrons_per_atom": 1.5, "centre_eV": -9.31, "lower_mark_eV": -12.1, "upper_mark_eV": -4.9}, "Ge 4p": {"electrons_per_atom": 3.1, "centre_eV": -3.68, "lower_mark_eV": -8.5, "upper_mark_eV": -1.8}}, "states_at_the_fermi_level_per_eV_per_atom": 0.11, "mean_states_per_eV_per_atom_in_ranges_from_the_fermi_level": {"−1.5 to 0 eV": 0.099, "−0.3 to 0 eV": 0.041, "0 to 0.3 eV": 0.3, "0 to 1.5 eV": 0.59}, "shares_at_the_fermi_level_percent": {"Ca 3d": 42, "Ge 4p": 34, "Ge 4s": 13, "the rest": 11}, "states_at_the_fermi_level_per_eV_per_atom_of_its_element": {"Ca 3d": 0.14, "Ge 4s": 0.021, "Ge 4p": 0.055}}, "ground_state": {"method": "r²SCAN", "program": "our DFT code", "energy_above_hull_meV_per_atom": 0, "magnetic_order": "none"}, "notes_on_the_results": {"notes": ["Within 1.5 eV of the Fermi level the density of states, per eV and atom and averaged over about 0.1 eV, is highest (0.91) at +1.35 eV. Within 1.5 eV of the Fermi level it is lowest (0.029) at −0.20 eV."]}, "run_times": {"this_property": ["Our DFT code, r²SCAN single point with density of states, 2 runs (6 atoms, 10×10×10 k-mesh, 19×19×19 k-mesh for the density of states): 14 to 15 s each on 16 vCPUs (AMD EPYC).", "Of these, the runs added for the analysis of the shells (methods run: r²SCAN) used 3.7 vCPU-minutes.", "Of these, the runs added for the analysis of the Fermi level (methods run: r²SCAN) used 4.0 vCPU-minutes.", "A calculation may also rest on runs that weren't added for it."]}}